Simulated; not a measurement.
{"title": "Selective deposition: H₂ [hydrogen] on what Mo(NMe₂)₄ [tetrakis(dimethylamido)molybdenum] leaves on amorphous SiO₂ with 4.1 OH per nm²", "notation": "A star marks what is bound to the surface. NMe₂ is dimethylamido. Where an atom is called the face's, it may be the fragment's.", "series": [{"series": "Selective deposition: H₂ [hydrogen] on what Mo(NMe₂)₄ [tetrakis(dimethylamido)molybdenum] leaves on each surface", "what_changes": "the surface"}, {"series": "Selective deposition: H₂ [hydrogen] on what each precursor leaves on amorphous SiO₂ with 4.1 OH per nm²", "what_changes": "the precursor"}, {"series": "Selective deposition: each co-reactant on what Mo(NMe₂)₄ [tetrakis(dimethylamido)molybdenum] leaves on amorphous SiO₂ with 4.1 OH per nm²", "what_changes": "the co-reactant"}], "method": {"slab": "The slab was cut from a glass that the learned potential PET-MAD-S 1.6 quenched from the melt, and that r²SCAN+rVV10 relaxed to zero stress. Its lower part is held, and the cut bonds there are capped with H or OH. That potential chose which silanols to condense, and annealed the top, and r²SCAN+rVV10 then chose among several forms. It carries the product of the fastest first reaction that was found, O–H* + Mo(NMe₂)₄ → O–Mo(NMe₂)₃* + HNMe₂. For this record DFT relaxed all but the 34 held atoms of the slab's 128 (MoSi₂₉C₆H₂₉N₃O₆₀), in a periodic cell of 12.05 by 12.04 Å at 91° (1.45 nm²) that is 30 Å high.", "dft": "Plane-wave PAW DFT, with a cutoff of 540 eV (around which the plane waves fade out), the Γ point alone, Gaussian smearing of 0.01 eV and a dipole correction. Each gas is one molecule in a box, at the same cutoff. Structures were converged on r²SCAN+rVV10's own forces, to 0.03 eV/Å unless a doubt says otherwise, by our optimiser, in which a learned potential only chooses the next point. Each energy is then a single point with a search for lower electronic states, magnetic ones included. The values in HSE06-D3(BJ), optB88-vdW, rev-vdW-DF2 and ωB97M-V are such single points on r²SCAN+rVV10's structures, and not those methods' own minima or saddles.", "search_for_poses": "The bound state is the lowest unreacted one that the searches for reactions met, so only places near the reacting sites were tried.", "search_for_reactions": "The sorts of reaction were chosen by rule, from the molecule's groups and the face's sites. Each was searched with the potential PET-MAD (PET-MAD-S 1.6, learned from r²SCAN without spin), with D3(BJ) added, from many docked starts at a few sites of each kind, by climbing from half-made bonds and by driving them. A second search with a learned potential proposed further paths. DFT followed the likeliest paths of the likeliest sorts, going by their tops and by how firmly their products are held. A product is its own path's, and a lower one may lie at another site. A saddle has a negative curvature in DFT, and was followed down on both sides. No barrier was searched for between the gas, the bound state and a path's own start. A lower path, or another reaction altogether, may exist.", "warnings": "The optimiser's points go through the program's interface for dynamics, which can warn of a trajectory's energy whenever the search jumps to an unrelated structure. A real change of electronic state at a given structure shows against its single point, and is then listed as a doubt.", "states": "All of these are r²SCAN+rVV10's, unless a key names another method. An atom's number is its place in the cell, and a bonded neighbour is any atom within about 1.3 times the sum of the covalent radii, which at a saddle can be a mere contact. Energies count from the surface before the step, with any arriving gas far away. An imaginary wavenumber is from DFT's curvature along a direction that the optimiser's model gave, so its size is a lower limit. A slab's gap and edges are those of the whole thin slab at its k-points, surface states and underside included, so they aren't the material's own. Where a molecule has no bound empty level, its LUMO is a state of its box. The dipole is the whole cell's, and is positive where its positive end is on top. Lists of vibrations hold the other atoms still, and so can give a smaller imaginary one. Positions are those of the molecule and the atoms that hold it, with the vacuum along +z."}, "known_errors": ["This method's transition states missed our check against measurements: r²SCAN+rVV10 put 18 of 19, mostly of small molecules on silicon and metals, lower against the gas than experiments do, and was off by 0.38 eV on average (76% of their mean size, or 3.7 decades in a rate at 250 °C), and rev-vdW-DF2 by 0.30 eV (59%). A second check judged r²SCAN+rVV10's mean errors by pass marks that we fixed beforehand. Its measurements are mostly of small molecules, and its desorptions mostly of weakly bound ones, near 200 K. The 55 free-energy barriers to desorption from metals were 22% off, mostly too high, which passes, but is no better than guessing one value for all (rev-vdW-DF2 was 30% off, mostly too low, and misses). Without Au and Ag r²SCAN+rVV10's error is 32%, which would miss. The 31 on bare oxides and graphite were 18% off, which passes (rev-vdW-DF2 was 29% off, and misses). The 20 prefactors of desorption were 1.5 decades off, mostly too high, which only just passes, but is no better than guessing one value for all. The 16 free-energy barriers to a first reaction on metals were 26% off, mostly too low, which misses (rev-vdW-DF2 was 26% off, mostly too low, and misses). The 14 free-energy barriers to a layer's decomposition on metals were 51% off, mostly too high, which misses, and is no better than guessing one value for all (rev-vdW-DF2 was 50% off, and misses). The worst was four times too high, in a perfect layer that left its fragments no free site, and 3 more layers gave no value. The 10 chances that a precursor reacts at a collision were 4.2 decades off, too high in 8, which misses, and is no better than guessing one value for all (rev-vdW-DF2 was 4.0 decades off, too high in 8, and misses). About half of those references are our estimates from the dose that saturates a face, whereas the calculation is for its best site. The 12 chances that H₂ or CH₄ reacts at a collision with a metal were 1.6 decades off, too high in 12, which passes (rev-vdW-DF2 was 1.0 decades off, too high in 10, and passes). The 43 full layers' densities were 27% off, which misses. On metals the outcome was right for 42 of 43 molecules that react on heating, and 18 of 27 that leave whole, which misses. Another 5 of its slowest cases hadn't ended. No rate was checked for a precursor of Mo, Ru or Hf, on a native oxide, or for any precursor on a layer.", "In r²SCAN+rVV10, 39 bound states moved by 0.02 eV on average (1% of the binding), and by 0.2 eV at most. The tops of 34 fastest reactions moved by 0.11 eV (11% of the barrier): four were lower by 0.1 to 0.5 eV, and three were higher, the worst by 0.8 and 1.2 eV. Once a slower reaction's top fell by 0.5 eV, which made it the fastest. Both searches share their potentials and their rules for sites, so they can miss the same path.", "Outside the rates, energies are electronic ones, extrapolated to no smearing, with no zero-point, thermal or entropy terms and no spin–orbit coupling. They hold for this slab and coverage, and the slab's size wasn't varied for this case.", "The face is one ideal slab, without steps, defects or impurities other than any that its description names, and it carries one such molecule in each cell.", "These are calculated steps on ideal slabs, and no forecast of whether or where a film grows, even where the methods agree. A rule that we built on such steps called 22 of 50 published cases of selective deposition rightly (44%), where always saying “no selectivity” gets 25.", "The SiO₂ slab isn't in its lowest form. The values here count from the slab as it was prepared, unless they say otherwise."], "doubts": ["This is one patch of 1.5 nm² of one glass, whose sites differ from each other and from other patches'. It has strained small rings, and hollows about 5 Å deep.", "Some of these results are doubtful; see the notes after them."], "binding": {"value": {"quantity": "adsorption energy, which is negative where it binds. With its sign turned it's the barrier to desorption, if none lies in the way of adsorption", "eV": {"r²SCAN+rVV10": -0.18, "HSE06-D3(BJ)": 0.1, "optB88-vdW": -0.09, "rev-vdW-DF2": -0.11, "ωB97M-V": 0.13}, "agreement": "The slab's 5 methods with dispersion disagree on the sign, and span 0.31 eV, or 172% of r²SCAN+rVV10's value."}, "held_by": "2 bonds between its H and the face's Mo", "shortest_distances_Å": {"its H to the face's Mo": 1.76}, "its_most_stretched_bond": "H–H, by 23%", "states": {"the surface alone": {"bonded_neighbours_Å": {"Mo101": "N103 1.90, N112 1.92, N121 1.95, O100 1.97"}, "bader_charges_e": {"Mo101": 1.91}, "gap_eV": {"r²SCAN+rVV10": 1.53, "HSE06-D3(BJ)": 2.85}, "band_edges_from_the_vacuum_eV": {"r²SCAN+rVV10": {"highest_filled": -3.2, "lowest_empty": -1.67}, "HSE06-D3(BJ)": {"highest_filled": -4.15, "lowest_empty": -1.3}}, "dipole_e_Å": 0.19}, "the free molecule": {"bonded_neighbours_Å": {"H129": "H130 0.74", "H130": "H129 0.74"}, "bader_charges_e": {"H129": 0.0, "H130": 0.0}, "homo_lumo_gap_eV": {"r²SCAN+rVV10": 10.91, "HSE06-D3(BJ)": 11.49}}, "the bound molecule": {"bonded_neighbours_Å": {"Mo101": "H130 1.76, H129 1.79, N103 1.92, N112 1.94, N121 2.00, O100 2.05", "H129": "H130 0.92, Mo101 1.79", "H130": "H129 0.92, Mo101 1.76"}, "bader_charges_e": {"Mo101": 1.96, "H129": -0.09, "H130": -0.07, "sum over the atoms from the gas": -0.16}, "gap_eV": {"r²SCAN+rVV10": 2.05, "HSE06-D3(BJ)": 3.16}, "dipole_e_Å": 0.18}}, "vibrations": {"method": "r²SCAN+rVV10, harmonic, with imaginary wavenumbers written as negative", "moving_atoms": "H2", "zero_point_energy_less_the_reactants_eV": 0.19, "wavenumbers_per_cm": [2403, 1832, 986, 969, 705, 565]}, "positions_Å": "O100 11.58 5.12 15.74; Mo101 12.92 4.34 17.09; N103 14.32 3.89 15.86; N112 12.79 5.82 18.34; N121 11.67 2.90 17.68; H129 13.93 3.33 18.17; H130 14.31 4.16 18.15"}, "reactions": [{"sort": "transfer of its hydrogen to the fragment's NMe₂", "equation": "Mo(NMe₂)₃* + H₂ → MoH(NMe₂)₂* + HNMe₂", "reacting_bonds": {"where_the_path's_search_began": "at the grafted Mo, with the molecule's hydrogen going straight to the NMe₂", "bonds_to_form": ["H130–N103", "Mo101–H129"], "bonds_to_break": ["H129–H130"], "bonds_free_to_break_or_stay": ["Mo101–N103"]}, "outcome": "One saddle was found on the path.", "doubts": ["Some of these results are doubtful; see the notes after them."], "values": [{"quantity": "barrier, from the bound molecule to the highest saddle", "eV": {"r²SCAN+rVV10": 1.02, "HSE06-D3(BJ)": 0.81, "optB88-vdW": 1.08, "rev-vdW-DF2": 1.05, "ωB97M-V": 0.79}, "agreement": "The slab's 5 methods with dispersion span 0.29 eV, or 28% of r²SCAN+rVV10's value."}, {"quantity": "energy of the highest saddle, from the reactants apart", "eV": {"r²SCAN+rVV10": 0.84, "HSE06-D3(BJ)": 0.91, "optB88-vdW": 0.99, "rev-vdW-DF2": 0.93, "ωB97M-V": 0.92}, "agreement": "The slab's 5 methods with dispersion agree on the sign, and span 0.15 eV, or 18% of r²SCAN+rVV10's value."}, {"quantity": "reaction energy with all the products on the surface, from the reactants apart", "eV": {"r²SCAN+rVV10": 0.08, "HSE06-D3(BJ)": 0.21, "optB88-vdW": 0.27, "rev-vdW-DF2": 0.23, "ωB97M-V": -0.06}, "agreement": "The slab's 5 methods with dispersion disagree on the sign, and span 0.33 eV, about a value near zero."}, {"quantity": "reaction energy with the by-product in the gas, from the reactants apart", "eV": {"r²SCAN+rVV10": 0.84, "HSE06-D3(BJ)": 0.77, "optB88-vdW": 0.98, "rev-vdW-DF2": 0.89, "ωB97M-V": 0.74}, "agreement": "The slab's 5 methods with dispersion agree on the sign, and span 0.24 eV, or 29% of r²SCAN+rVV10's value."}, {"quantity": "desorption energy of the by-product, which includes the surface's relaxation afterwards, with no barrier searched for", "eV": {"r²SCAN+rVV10": 0.76, "HSE06-D3(BJ)": 0.56, "optB88-vdW": 0.7, "rev-vdW-DF2": 0.66, "ωB97M-V": 0.8}, "agreement": "The slab's 5 methods with dispersion agree on the sign, and span 0.24 eV, or 32% of r²SCAN+rVV10's value."}], "notes": ["HSE06-D3(BJ)'s values are less sure, since the program warned of the saddle and the path's end (dispersion reference change)."], "states": [{"state": "the path's start", "is": "a minimum", "energy_eV": -0.18, "lengths_Å": {"H130–N103": 2.31, "Mo101–H129": 1.79, "H129–H130": 0.92, "Mo101–N103": 1.92}, "bonded_neighbours_Å": {"Mo101": "H130 1.76, H129 1.79, N103 1.92, N112 1.94, N121 2.00, O100 2.05", "N103": "C104 1.45, C102 1.45, Mo101 1.92", "H129": "H130 0.92, Mo101 1.79", "H130": "H129 0.92, Mo101 1.76"}, "bader_charges_e": {"Mo101": 1.96, "N103": -1.11, "H129": -0.09, "H130": -0.07, "sum over the atoms from the gas": -0.16}, "gap_eV": {"r²SCAN+rVV10": 2.05, "HSE06-D3(BJ)": 3.16}, "dipole_e_Å": 0.18, "other_bonds_since_the_reactants": "Mo101–H130 formed"}, {"state": "the saddle", "is": "a saddle", "energy_eV": 0.84, "lengths_Å": {"H130–N103": 1.28, "Mo101–H129": 1.83, "H129–H130": 1.09, "Mo101–N103": 2.05}, "angles_deg": {"H129–H130–N103": 151, "Mo101–N103–H130": 63, "H130–H129–Mo101": 74, "N103–Mo101–H129": 72}, "imaginary_wavenumber_per_cm": 1115, "bonded_neighbours_Å": {"Mo101": "H129 1.83, H130 1.86, N112 1.92, N121 1.96, N103 2.05, O100 2.03", "N103": "H130 1.28, C104 1.46, C102 1.46, Mo101 2.05", "H129": "Mo101 1.83", "H130": "N103 1.28, Mo101 1.86"}, "bader_charges_e": {"Mo101": 1.92, "N103": -1.15, "H129": -0.36, "H130": 0.31}, "gap_eV": {"r²SCAN+rVV10": 1.5, "HSE06-D3(BJ)": 2.79}, "dipole_e_Å": 0.13}, {"state": "the path's end", "is": "a minimum", "energy_eV": 0.08, "lengths_Å": {"H130–N103": 1.01, "Mo101–H129": 1.69, "H129–H130": 2.13, "Mo101–N103": 2.24}, "bonded_neighbours_Å": {"Mo101": "H129 1.69, H123 2.15, N121 1.91, N112 1.95, N103 2.24, O100 2.03, C120 2.48", "N103": "H130 1.01, C102 1.47, C104 1.48, Mo101 2.24", "H129": "Mo101 1.69", "H130": "N103 1.01"}, "bader_charges_e": {"Mo101": 1.74, "N103": -1.05, "H129": -0.33, "H130": 0.39}, "gap_eV": {"r²SCAN+rVV10": 1.98, "HSE06-D3(BJ)": 3.18}, "dipole_e_Å": 0.09, "other_bonds_since_the_reactants": "Mo101–H123 formed"}, {"state": "the surface after the step", "is": "a minimum", "lengths_Å": {"Mo101–H129": 1.7}, "bonded_neighbours_Å": {"Mo101": "H129 1.70, N121 1.89, N112 1.90, O100 1.95", "H129": "Mo101 1.70"}, "bader_charges_e": {"Mo101": 1.73, "H129": -0.36}, "gap_eV": {"r²SCAN+rVV10": 1.55, "HSE06-D3(BJ)": 2.74}, "band_edges_from_the_vacuum_eV": {"r²SCAN+rVV10": {"highest_filled": -3.83, "lowest_empty": -2.28}, "HSE06-D3(BJ)": {"highest_filled": -4.64, "lowest_empty": -1.9}}, "dipole_e_Å": 0.12}, {"state": "the leaving gas", "is": "a molecule of C₂H₇N", "lengths_Å": {"H130–N103": 1.01}, "bonded_neighbours_Å": {"N103": "H130 1.01, C104 1.45, C102 1.45", "H130": "N103 1.01"}, "bader_charges_e": {"N103": -1.03, "H130": 0.34}, "homo_lumo_gap_eV": {"r²SCAN+rVV10": 5.15, "HSE06-D3(BJ)": 5.6}}], "vibrations_at_its_top": {"method": "r²SCAN+rVV10, harmonic, with imaginary wavenumbers written as negative", "moving_atoms": "C2H8MoN", "zero_point_energy_less_the_reactants_eV": 0.13, "wavenumbers_per_cm": [3111, 3098, 3070, 3046, 2978, 2968, 1953, 1650, 1502, 1485, 1483, 1469, 1450, 1425, 1267, 1205, 1157, 1124, 1122, 1060, 1018, 923, 793, 560, 356, 323, 312, 243, 204, 187, 174, 162, 97, 83, 49, -1118]}, "positions_Å": {"the saddle": "O100 11.63 5.08 15.64; Mo101 12.60 4.20 17.19; C102 14.60 2.54 15.48; N103 14.36 3.78 16.21; C104 15.42 4.77 16.03; H105 15.52 2.05 15.83; H106 14.71 2.76 14.42; H107 13.76 1.86 15.61; H108 15.21 5.65 16.64; H109 15.47 5.08 14.98; H110 16.39 4.36 16.32; N112 12.76 5.61 18.47; N121 11.42 2.78 17.85; H129 13.73 3.35 18.37; H130 14.29 3.46 17.44", "the surface after the step": "O100 11.72 5.13 15.68; Mo101 13.08 3.87 16.28; N112 14.82 4.46 15.83; N121 13.29 3.08 17.98; H129 13.38 2.51 15.31"}, "notes_on_the_results": {"doubts": ["The single point of the saddle has a force of 0.36 eV/Å, where the run that made its structure had 0.02.", "The single point of the surface after the step has a force of 0.28 eV/Å, where the run that made its structure had 0.02."]}}], "rates": {"about": "Rates are by transition-state theory, from each named method's energies on r²SCAN+rVV10's structures, with a value for each temperature. The spread is the range of the methods' logarithms. rev-vdW-DF2 and optB88-vdW are close kin, so their agreement shows little. Gases are ideal, with their translation, rigid rotation, symmetry number and spin. Calculated vibrations are r²SCAN+rVV10's harmonic ones, of the whole molecule and of the surface's light atoms that it engages. A small imaginary one counts as real, and any under 50 cm⁻¹ is raised to that. Every site is taken to cover 0.2 nm², to match the calculated one, to ignore its neighbours and to trap each molecule that strikes it while it's empty. Desorption follows from that by detailed balance. “At once” marks a constant over kT/h, about 10¹³ s⁻¹, where this theory fails and no spread is given. A reaction's rate is how fast an unreacted site is converted for good, if that were its only reaction. A product can fall back until its by-product leaves, or until a further step uses it up, which is assumed to take a second. Only the time that a site spends unreacted is counted, so a rate can exceed that step's. The rate includes the wait for a molecule, so it can't exceed the collisions, and methods that all reach that limit may still differ on the barrier. Tunnelling, other conformers and a weakly bound molecule's free gliding are left out, so the spread isn't the whole error. These are single steps on an ideal face, and not rates of growth.", "celsius": [150, 250, 350, 450], "gas_pressure_Pa": 10, "log10_collisions_with_a_site_per_second": [5.3, 5.2, 5.2, 5.1], "the_whole_molecule": {"vibrations": "calculated", "entropy_of_adsorption_J_per_mol_K_at_250_C_and_1_bar": -133, "desorption": {"log10_rate_constant_per_second": {"r²SCAN+rVV10": ["at once", "at once", "at once", "at once"], "rev-vdW-DF2": ["at once", "at once", "at once", "at once"], "optB88-vdW": ["at once", "at once", "at once", "at once"], "HSE06-D3(BJ)": ["at once", "at once", "at once", "at once"], "ωB97M-V": ["at once", "at once", "at once", "at once"]}}, "log10_share_of_sites_taken_if_it_did_not_react": {"r²SCAN+rVV10": [-9.7, -9.9, -10.1, -10.2], "rev-vdW-DF2": [-10.6, -10.6, -10.7, -10.7], "optB88-vdW": [-10.8, -10.8, -10.8, -10.9], "HSE06-D3(BJ)": [-13.1, -12.6, -12.4, -12.2], "ωB97M-V": [-13.5, -13.0, -12.7, -12.4], "spread": [3.8, 3.1, 2.6, 2.2]}}, "reactions": [{"equation": "Mo(NMe₂)₃* + H₂ → MoH(NMe₂)₂* + HNMe₂", "vibrations": "calculated", "over_its_transition_state_from_the_bound_molecule": {"log10_prefactor_per_second_at_250_C": 13.8, "arrhenius_activation_energy_eV_at_250_C": {"r²SCAN+rVV10": 1.0, "rev-vdW-DF2": 1.02, "optB88-vdW": 1.06, "HSE06-D3(BJ)": 0.79, "ωB97M-V": 0.77}, "log10_rate_constant_per_second": {"r²SCAN+rVV10": [1.9, 4.2, 5.8, 6.9], "rev-vdW-DF2": [1.6, 3.9, 5.5, 6.7], "optB88-vdW": [1.2, 3.6, 5.2, 6.4], "HSE06-D3(BJ)": [4.4, 6.2, 7.4, 8.3], "ωB97M-V": [4.6, 6.4, 7.6, 8.4], "spread": [3.4, 2.8, 2.4, 2.0]}}, "log10_reverse_rate_constant_per_second": {"r²SCAN+rVV10": [6.7, 8.1, 9.0, 9.7], "rev-vdW-DF2": [7.3, 8.6, 9.4, 10.1], "optB88-vdW": [7.1, 8.4, 9.3, 10.0], "HSE06-D3(BJ)": [7.5, 8.7, 9.5, 10.2], "ωB97M-V": [4.0, 5.9, 7.2, 8.1], "spread": [3.5, 2.8, 2.3, 2.1]}, "desorption_of_its_by_product": {"log10_prefactor_per_second_at_250_C": 17.9, "arrhenius_activation_energy_eV_at_250_C": {"r²SCAN+rVV10": 0.61, "rev-vdW-DF2": 0.51, "optB88-vdW": 0.55, "ωB97M-V": 0.65}, "log10_rate_constant_per_second": {"r²SCAN+rVV10": [10.6, 12.0, 12.9, "at once"], "rev-vdW-DF2": [11.8, 13.0, "at once", "at once"], "optB88-vdW": [11.3, 12.6, "at once", "at once"], "HSE06-D3(BJ)": ["at once", "at once", "at once", "at once"], "ωB97M-V": [10.1, 11.6, 12.6, "at once"]}}, "log10_chance_that_a_colliding_molecule_reacts_before_it_leaves": {"r²SCAN+rVV10": [-13.0, -10.9, -9.5, -8.5], "rev-vdW-DF2": [-14.2, -11.9, -10.3, -9.2], "optB88-vdW": [-14.9, -12.4, -10.8, -9.6], "HSE06-D3(BJ)": [-13.9, -11.6, -10.1, -9.0], "ωB97M-V": [-14.1, -11.8, -10.2, -9.1], "spread": [1.9, 1.5, 1.3, 1.1]}, "log10_rate_per_site_per_second": {"r²SCAN+rVV10": [-7.8, -5.7, -4.3, -3.3], "rev-vdW-DF2": [-9.0, -6.7, -5.2, -4.0], "optB88-vdW": [-9.6, -7.2, -5.6, -4.4], "HSE06-D3(BJ)": [-8.6, -6.4, -4.9, -3.9], "ωB97M-V": [-8.8, -6.6, -5.1, -4.0], "spread": [1.8, 1.5, 1.3, 1.1]}}]}, "notes_on_the_results": {"doubts": ["The fragment is taken as given. By r²SCAN+rVV10 at 250 °C and 10 Pa it forms at 10^4.1 s⁻¹ for each site.", "The bound molecule has a bond far longer than in the gas (H–H, by 23%), so it's only loosely called whole.", "D3's coefficients for Mo switch near these structures, by a step of about 0.09 eV for each such atom, so HSE06-D3(BJ)'s values are less sure."]}, "run_times": ["r²SCAN+rVV10 relaxation, with the learned potential PET-MAD choosing the steps, 6 runs (120 to 130 atoms): 64 to 817 s each on 16 vCPUs (AMD EPYC, Intel Xeon).", "r²SCAN+rVV10 single point, with a search for lower electronic states, 9 runs (120 to 130 atoms): 121 to 1,042 s each on 16 vCPUs (AMD EPYC, Intel Xeon).", "r²SCAN+rVV10 relaxation of a molecule in the DFT code, with the learned potential PET-MAD choosing the steps, 2 runs (2 to 10 atoms): 13 to 33 s each on 8 vCPUs (AMD EPYC, Intel Xeon).", "r²SCAN+rVV10 single point of a molecule in the DFT code, with a search for lower electronic states, 2 runs (2 to 10 atoms): 18 to 20 s each on 8 vCPUs (AMD EPYC).", "search for the step's paths with the learned potential PET-MAD and D3(BJ) (130 atoms): 4,089 s on 16 vCPUs (AMD EPYC).", "first guesses at the step's saddles with the learned potential PET-MAD and D3(BJ) (130 atoms): 374 s on 16 vCPUs (Intel Xeon).", "searches for saddles and their ends with a learned potential, and not DFT, 3 runs (130 atoms): 26 to 332 s each on one shared H100.", "turning groups about their bonds, with no energies: 2 s on 4 vCPUs (AMD EPYC).", "checks of the proposed structures with the learned potential PET-MAD and D3(BJ) (130 atoms): 764 s on 8 vCPUs (Intel Xeon).", "r²SCAN+rVV10 search for saddles and their ends in the DFT code, with the learned potential PET-MAD choosing the steps (130 atoms): 2,514 s on 32 vCPUs (AMD EPYC).", "anneals by molecular dynamics, and relaxations with a learned potential, and not DFT (120 atoms): 12 s on one shared H100.", "rev-vdW-DF2 single point of a molecule in the DFT code, with a search for lower electronic states, 2 runs (2 to 10 atoms): 10 to 22 s each on 8 vCPUs (AMD EPYC).", "optB88-vdW single point of a molecule in the DFT code, with a search for lower electronic states, 2 runs (2 to 10 atoms): 10 to 23 s each on 8 vCPUs (AMD EPYC).", "HSE06-D3(BJ) single point of a molecule in the DFT code, with a search for lower electronic states, 2 runs (2 to 10 atoms): 9 to 27 s each on 8 vCPUs (AMD EPYC).", "ωB97M-V single point of a molecule in the DFT code, with a search for lower electronic states, 2 runs (2 to 10 atoms): 25 to 56 s each on 8 vCPUs (AMD EPYC).", "rev-vdW-DF2 single point, with a search for lower electronic states (128 atoms): 224 s on 16 vCPUs (Intel Xeon).", "optB88-vdW single point, with a search for lower electronic states (128 atoms): 226 s on 16 vCPUs (Intel Xeon).", "HSE06-D3(BJ) single point, with a search for lower electronic states (128 atoms): 991 s on 16 vCPUs (Intel Xeon).", "ωB97M-V single point, with a search for lower electronic states (128 atoms): 1,696 s on 16 vCPUs (AMD EPYC).", "rev-vdW-DF2 single points on 4 structures in the DFT code, with a search for lower electronic states (130 atoms): 435 s on 16 vCPUs (Intel Xeon).", "optB88-vdW single points on 4 structures in the DFT code, with a search for lower electronic states (130 atoms): 499 s on 16 vCPUs (Intel Xeon).", "HSE06-D3(BJ) single points on 4 structures in the DFT code, with a search for lower electronic states (130 atoms): 3,501 s on 16 vCPUs (AMD EPYC).", "ωB97M-V single points on 4 structures in the DFT code, with a search for lower electronic states (130 atoms): 6,126 s on 16 vCPUs (AMD EPYC).", "r²SCAN+rVV10 force constants by finite differences in the DFT code, 12 runs (120 to 130 atoms): 139 to 1,250 s each on 16 vCPUs (AMD EPYC, Intel Xeon).", "r²SCAN+rVV10 force constants by finite differences in the DFT code, 2 runs (2 to 10 atoms): 25 to 694 s each on 8 vCPUs (AMD EPYC, Intel Xeon)."]}